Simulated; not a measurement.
{"formula": "ScPt2Ga", "space_group": "P6_3/mmc", "property": "relaxed structure and formation energy", "method": {"name": "r²SCAN", "program": "our DFT code", "known_error": "On alloys and other crystals with few anions or none in our tests, it missed measured formation enthalpies by 0.05 eV per atom and volumes by 1.5% on average. Its competing phases and elements may have used any of our builds. Put on one zero, their energies agreed within 0.13 meV per atom in nine of ten, but about one magnetic run in fifty ended in another state."}, "notes": ["A learned potential took the relaxation's first steps, and DFT finished it. No distortion of lower symmetry was looked for, except any that an order of spins or orbitals brings, so the crystal may be unstable against one.", "The values with spin–orbit coupling rest on a further run, with no atom moved. All the others leave it out. In our tests on six compounds, our DFT code and VASP differed by 0.01 eV per atom on average in the coupling's effect on the formation energy.", "The hull is built from a list of measured and predicted phases of these elements, in the same method. Most of those were relaxed by a learned potential and then loosely by DFT, which in a few left the potential's cell as it was.", "In our tests the cohesive energies of 22 transition metals missed by 0.4 eV per atom on average, and a compound carries its elements' errors in proportion.", "The states at the Fermi level are averaged over about 0.1 eV.", "The formation energy is relative to hcp Sc (ferromagnetic in r²SCAN, unlike the real metal; the moments lower that metal by about 40 meV per Sc atom), fcc Pt and α-Ga."], "structure": {"cell": {"a": 4.263, "c": 8.672}, "sites": [["Sc", "2c", "1/3", "2/3", 0.25], ["Pt", "4f", "1/3", "2/3", 0.5893], ["Ga", "2a", 0, 0, 0]], "relaxed_in": "r²SCAN", "before_relaxation": {"source": "a calculated one from the Open Quantum Materials Database", "space_group": "P6_3/mmc", "cell": {"a": 4.301, "c": 8.71}, "sites": [["Sc", "2c", "1/3", "2/3", 0.25], ["Pt", "4f", "1/3", "2/3", 0.5899], ["Ga", "2a", 0, 0, 0]]}}, "values": {"formation_energy_eV_per_atom": -1.106, "energy_above_hull_meV_per_atom": 7, "cohesive_energy_eV_per_atom": 5.66, "band_gap_eV": 0.0, "states_at_fermi_level_per_eV_per_atom": 0.59, "unenhanced_sommerfeld_coefficient_mJ_per_K2_per_mol_of_atoms": 1.38, "density_g_per_cm3": 12.29, "volume_Å3_per_atom": 17.06, "magnetic_order": "none", "formation_energy_with_spin_orbit_eV_per_atom": -1.082, "band_gap_with_spin_orbit_eV": 0.0, "states_at_fermi_level_with_spin_orbit_per_eV_per_atom": 0.56, "dimensions_of_bonding": 3, "is_polar": false, "nearest_neighbours_Å": {"Pt–Ga": 2.58, "Sc–Pt": 2.83}, "neighbours": {"Sc": "8 Pt (6 at 2.83 and 2 at 2.94 Å) and 6 Ga at 3.28 Å", "Pt": "3 Ga at 2.58 Å, 4 Pt (1 at 2.79 and 3 at 2.91 Å) and 4 Sc (3 at 2.83 and 1 at 2.94 Å)", "Ga": "6 Pt at 2.58 Å and 6 Sc at 3.28 Å"}, "lowest_mixture_of_other_formulas": [{"formula": "Sc4Pt7Ga6", "space_group": "Im-3m", "share_of_atoms": 0.708, "formation_energy_eV_per_atom": -1.093, "structure_is_from": "Alexandria"}, {"formula": "ScPt3", "space_group": "Pm-3m", "share_of_atoms": 0.167, "formation_energy_eV_per_atom": -1.119, "structure_is_from": "the Materials Project"}, {"formula": "ScPt2", "space_group": "I4_1/amd", "share_of_atoms": 0.125, "formation_energy_eV_per_atom": -1.218, "structure_is_from": "Alexandria"}], "energy_above_that_mixture_meV_per_atom": 7}, "notes_on_the_results": {"notes": ["Learned potentials relaxed some other structures of this formula and put them higher, and DFT didn't calculate them. The nearest is in space group Fm-3m, and is estimated to lie about 95 meV per atom higher.", "The relaxed crystal is itself among the listed phases, one from OQMD.", "No lower state came from starting with parallel or opposed spins."]}, "run_times": {"relaxation_and_ground_state": ["The learned potential PET-MAD, first guess at the structure, which DFT may not use (8 atoms): 11 s on 4 vCPUs (AMD EPYC).", "Our DFT code, r²SCAN single point, 8 runs: from 7 s (8 atoms, 256 k-points, light settings) to 31 s (16 atoms, 128 k-points, spin-polarised, light settings) on 4 vCPUs (AMD EPYC), summing to 1.8 min.", "Our DFT code, r²SCAN single point, 2 runs (16 atoms, 128 k-points, spin-polarised, light settings): 12 to 15 s each on 16 vCPUs (AMD EPYC).", "Our DFT code, r²SCAN relaxation (8 atoms, 405 k-points, 5 steps): 15 s on 4 vCPUs (AMD EPYC).", "Our DFT code, r²SCAN single point with band energies (8 atoms, 405 k-points, bands at 158 k-points): 23 s on 4 vCPUs (AMD EPYC).", "Our DFT code, r²SCAN single point with density of states (8 atoms, 196 k-points, 1,568-point k-mesh for the density of states): 18 s on 4 vCPUs (AMD EPYC).", "Our DFT code, r²SCAN+SOC single point with density of states (8 atoms, 196 k-points, 1,568-point k-mesh for the density of states): 18 s on 16 vCPUs (AMD EPYC).", "Together these used 24 vCPU-minutes."]}}